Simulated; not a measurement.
{"pair": "H–Nb", "atomic_numbers": [1, 41], "series": ["Short-range repulsion between H and another atom", "Short-range repulsion between Nb and another atom"], "about": "The energy of two neutral atoms as they're pushed together, over that of the separate atoms in the same method. It sets how an ion scatters and slows in plasma etching, sputtering and implantation. Each value is that of the lowest electronic state found with the nuclei at rest. A real collision can be too fast to stay in that state, and can eject electrons, and in a solid the neighbours change the last few eV.", "method": "All-electron calculations in PySCF, spin-unrestricted, with scalar relativity (spin-free X2C), Gaussian nuclei, density fitting and no spin–orbit coupling. The basis is Dyall's uncontracted all-electron triple-zeta one, to which we added even-tempered diffuse functions, and d and f functions in its gaps. It has no counterpoise correction. Of the functionals, r²SCAN is the main one, and only ωB97M-V has a term for dispersion.", "search": "At each distance r²SCAN searched the spins and the numbers of filled σ, π, δ and φ orbitals, in the like double-zeta basis, with real orbitals and the symmetry C2v. It moved one electron at a time, tried the neighbouring distances' configurations and orbitals, and tried opposite spins on the two atoms. The other methods ranked up to twelve of its configurations within 2 eV of its lowest, in that basis. Its own lowest few and each of theirs were then run in the triple-zeta basis, where each method gives its lowest. They all start from r²SCAN's orbitals, so they can miss a state that it puts higher or lacks, as where Hartree–Fock would part the two spins further, or slide into another of the same symmetry. No solution's stability was tested, so one may be a saddle point, and too high. For each free atom, up to eight within 2 eV were run in every method. A d-block atom was also run from every high-spin filling of its s and d orbitals, and of their hybrids. Under about 100 eV, Hartree–Fock then made a like search of its own for the pair, and gives the lower of its two results. MP2 and CCSD(T) weren't run on that search's states.", "correlated_methods": "CCSD(T) is unrestricted MP2 in the triple-zeta basis, plus the difference between CCSD(T) and MP2 in the double-zeta one, without its highest empty orbitals. For the pair it's the lowest over the configurations that are lowest in r²SCAN, ωB97M-V or MP2. A run with an amplitude over 0.6 has broken down, and isn't counted, for the pair or for an atom. CCSD(T) also needs the same Hartree–Fock determinant in both bases. So under 100 eV it isn't given where a jump in the difference between their MP2 correlation energies suggests otherwise, as at about 0.2% of points. MP2 and CCSD(T) correlate the outer 32 of the 42 electrons, and are given only at distances where a gap still lies between those and the rest. In MP2 tests of four heavy pairs that freeze shallow shells, that raised the repulsion by up to 4% at 20 to 110 eV, and by up to 16% at a few eV.", "formulas": "ZBL, Kr–C and Molière aren't calculations of this pair. They're the general screened Coulomb formulas that simulators of sputtering and implantation use, with the last two on Firsov's screening length, as in SDTrimSP's manual (Mutzke et al., report IPP 2019-02).", "numerical_checks": "A sample of 89 pairs was searched again, about twice as widely. Atoms with open d shells are the hardest to search, and there is one such atom in 39 of those pairs, and two in 14. Of the sample's 1845 distances, the second search was over 0.05 eV lower at 5 (at worst by 0.08 eV, for Mg–La at 2.2 Å, or 4% of its energy of 2.11 eV), and the first at 4 (at worst by 0.12 eV, for Br–Zr at 2 Å, or 7.1% of its energy of -1.67 eV). At 24 test geometries of 12 pairs, a much finer grid, exact integrals on the same density, and dropping fewer nearly dependent functions each moved r²SCAN's repulsion by at most 0.004 eV, and at most 0.7%.", "lab_check": "This sort of pair hasn't been checked against measurements, which we have only for pairs of noble gases. Pairs of noble gases missed our check against 26 curves of 14 pairs, which were fitted to the scattering of fast beams between 1954 and 1974, and mostly come from one review (Leonas, Sov. Phys. Usp. 15, 266 (1973)). At the middles of those curves, from 0.4 to 78 eV, r²SCAN's closest approach is off by a mean 5.4% (the mark was 5%, the signed mean is +3.7% and the worst 13%), CCSD(T)'s by 5.4% and the ZBL formula's by 9.7%. In its changes between pairs, of a mean 0.61 Å, r²SCAN is off by 21% (the mark was a third), with the right sign in 219 of the 222 over 0.1 Å.", "free_atoms_in_r²SCAN": {"H": {"spin": 1, "highest_filled_level_eV": -8.03}, "Nb": {"spin": 5, "highest_filled_level_eV": -3.63}}, "energies_eV": [{"distance_Å": 0.05, "r²SCAN": 7832.8, "LDA": 7833.0, "PBE0": 7832.8, "ωB97M-V": 7833.1, "Hartree–Fock": 7834.1, "MP2": 7832.9, "CCSD(T)": 7833.0, "ZBL": 8156.9, "Kr–C": 8155.0, "Molière": 7755.8}, {"distance_Å": 0.07, "r²SCAN": 4904.6, "LDA": 4904.5, "PBE0": 4904.5, "ωB97M-V": 4904.8, "Hartree–Fock": 4905.8, "MP2": 4904.6, "CCSD(T)": 4904.7, "ZBL": 5139.2, "Kr–C": 5111.5, "Molière": 4865.4}, {"distance_Å": 0.1, "r²SCAN": 2874.4, "LDA": 2873.8, "PBE0": 2874.2, "ωB97M-V": 2874.5, "Hartree–Fock": 2875.5, "MP2": 2874.2, "CCSD(T)": 2874.3, "ZBL": 3028.0, "Kr–C": 2987.0, "Molière": 2852.1}, {"distance_Å": 0.125, "r²SCAN": 1996.8, "LDA": 1996.4, "PBE0": 1996.7, "ωB97M-V": 1997.0, "Hartree–Fock": 1997.9, "MP2": 1996.6, "CCSD(T)": 1996.7, "ZBL": 2121.1, "Kr–C": 2080.8, "Molière": 1990.6}, {"distance_Å": 0.15, "r²SCAN": 1449.7, "LDA": 1449.4, "PBE0": 1449.6, "ωB97M-V": 1449.8, "Hartree–Fock": 1450.7, "MP2": 1449.4, "CCSD(T)": 1449.5, "ZBL": 1559.0, "Kr–C": 1523.7, "Molière": 1459.8}, {"distance_Å": 0.2, "r²SCAN": 842.0, "LDA": 841.9, "PBE0": 842.1, "ωB97M-V": 842.2, "Hartree–Fock": 843.1, "MP2": 841.7, "CCSD(T)": 841.9, "ZBL": 924.1, "Kr–C": 901.3, "Molière": 867.2}, {"distance_Å": 0.25, "r²SCAN": 542.3, "LDA": 542.0, "PBE0": 542.4, "ωB97M-V": 542.5, "Hartree–Fock": 543.6, "MP2": 542.1, "CCSD(T)": 542.3, "ZBL": 593.4, "Kr–C": 580.7, "Molière": 564.0}, {"distance_Å": 0.3, "r²SCAN": 375.7, "LDA": 375.1, "PBE0": 375.7, "ωB97M-V": 376.0, "Hartree–Fock": 377.2, "MP2": 375.5, "CCSD(T)": 375.7, "ZBL": 401.7, "Kr–C": 395.5, "Molière": 390.5}, {"distance_Å": 0.35, "r²SCAN": 271.6, "LDA": 270.9, "PBE0": 271.7, "ωB97M-V": 271.9, "Hartree–Fock": 273.2, "MP2": 271.5, "CCSD(T)": 271.7, "ZBL": 282.7, "Kr–C": 280.0, "Molière": 282.8}, {"distance_Å": 0.4, "r²SCAN": 200.5, "LDA": 199.5, "PBE0": 200.4, "ωB97M-V": 200.3, "Hartree–Fock": 202.2, "MP2": 200.3, "CCSD(T)": 200.3, "ZBL": 204.9, "Kr–C": 204.1, "Molière": 211.8}, {"distance_Å": 0.45, "r²SCAN": 149.1, "LDA": 148.2, "PBE0": 149.0, "ωB97M-V": 148.9, "Hartree–Fock": 150.9, "MP2": 149.0, "CCSD(T)": 148.9, "ZBL": 152.2, "Kr–C": 152.1, "Molière": 162.7}, {"distance_Å": 0.5, "r²SCAN": 111.6, "LDA": 110.9, "PBE0": 111.5, "ωB97M-V": 111.4, "Hartree–Fock": 113.3, "MP2": 111.5, "CCSD(T)": 111.4, "ZBL": 115.3, "Kr–C": 115.6, "Molière": 127.5}, {"distance_Å": 0.6, "r²SCAN": 63.85, "LDA": 63.28, "PBE0": 63.76, "ωB97M-V": 63.63, "Hartree–Fock": 65.26, "MP2": 63.77, "CCSD(T)": 63.67, "ZBL": 69.46, "Kr–C": 69.67, "Molière": 81.61}, {"distance_Å": 0.7, "r²SCAN": 37.45, "LDA": 36.95, "PBE0": 37.38, "ωB97M-V": 37.29, "Hartree–Fock": 38.8, "MP2": 37.42, "CCSD(T)": 37.32, "ZBL": 43.98, "Kr–C": 44.02, "Molière": 54.3}, {"distance_Å": 0.8, "r²SCAN": 22.28, "LDA": 21.79, "PBE0": 22.24, "ωB97M-V": 22.19, "Hartree–Fock": 23.68, "MP2": 22.28, "CCSD(T)": 22.2, "ZBL": 28.93, "Kr–C": 28.84, "Molière": 37.07}, {"distance_Å": 0.9, "r²SCAN": 13.13, "LDA": 12.63, "PBE0": 13.12, "ωB97M-V": 13.1, "Hartree–Fock": 14.62, "MP2": 13.16, "CCSD(T)": 13.09, "ZBL": 19.59, "Kr–C": 19.46, "Molière": 25.78}, {"distance_Å": 1.0, "r²SCAN": 7.37, "LDA": 6.858, "PBE0": 7.382, "ωB97M-V": 7.376, "Hartree–Fock": 8.908, "MP2": 7.396, "CCSD(T)": 7.334, "ZBL": 13.58, "Kr–C": 13.44, "Molière": 18.17}, {"distance_Å": 1.1, "r²SCAN": 3.622, "LDA": 3.109, "PBE0": 3.653, "ωB97M-V": 3.644, "Hartree–Fock": 5.15, "MP2": 3.657, "CCSD(T)": 3.582, "ZBL": 9.59, "Kr–C": 9.458, "Molière": 12.94}, {"distance_Å": 1.2, "r²SCAN": 1.148, "LDA": 0.645, "PBE0": 1.193, "ωB97M-V": 1.17, "Hartree–Fock": 2.612, "MP2": 1.205, "CCSD(T)": 1.096, "ZBL": 6.884, "Kr–C": 6.76, "Molière": 9.301}, {"distance_Å": 1.3, "r²SCAN": -0.479, "LDA": -0.966, "PBE0": -0.425, "ωB97M-V": -0.467, "Hartree–Fock": 0.888, "MP2": -0.396, "CCSD(T)": -0.546, "ZBL": 5.01, "Kr–C": 4.892, "Molière": 6.731}, {"distance_Å": 1.4, "r²SCAN": -1.524, "LDA": -1.993, "PBE0": -1.466, "ωB97M-V": -1.53, "Hartree–Fock": -0.266, "MP2": -1.416, "CCSD(T)": -1.608, "ZBL": 3.692, "Kr–C": 3.577, "Molière": 4.9}], "closest_approach": {"about": "The turning point of a head-on collision with that energy in the centre-of-mass frame, by interpolating each method's energies.", "values": [{"energy_eV": 1, "distance_Å": {"r²SCAN": 1.208, "LDA": 1.183, "PBE0": 1.21, "ωB97M-V": 1.209, "Hartree–Fock": 1.293, "MP2": 1.211, "CCSD(T)": 1.205, "ZBL": 1.872, "Kr–C": 1.833, "Molière": 1.923}, "formulas'_errors_in_%_of_r²SCAN's_distance": {"ZBL": 55.1, "Kr–C": 51.8, "Molière": 59.2}, "of_the_methods_but_Hartree–Fock": {"spread_in_%_of_r²SCAN's_distance": 2.3, "against_ZBL": "all stop the atoms closer together"}}, {"energy_eV": 3, "distance_Å": {"r²SCAN": 1.122, "LDA": 1.104, "PBE0": 1.123, "ωB97M-V": 1.122, "Hartree–Fock": 1.182, "MP2": 1.123, "CCSD(T)": 1.12, "ZBL": 1.47, "Kr–C": 1.457, "Molière": 1.558}, "formulas'_errors_in_%_of_r²SCAN's_distance": {"ZBL": 31.1, "Kr–C": 30.0, "Molière": 38.9}, "of_the_methods_but_Hartree–Fock": {"spread_in_%_of_r²SCAN's_distance": 1.7, "against_ZBL": "all stop the atoms closer together"}}, {"energy_eV": 10, "distance_Å": {"r²SCAN": 0.949, "LDA": 0.94, "PBE0": 0.949, "ωB97M-V": 0.949, "Hartree–Fock": 0.977, "MP2": 0.949, "CCSD(T)": 0.948, "ZBL": 1.088, "Kr–C": 1.084, "Molière": 1.178}, "formulas'_errors_in_%_of_r²SCAN's_distance": {"ZBL": 14.6, "Kr–C": 14.2, "Molière": 24.1}, "of_the_methods_but_Hartree–Fock": {"spread_in_%_of_r²SCAN's_distance": 1.0, "against_ZBL": "all stop the atoms closer together"}}, {"energy_eV": 30, "distance_Å": {"r²SCAN": 0.743, "LDA": 0.74, "PBE0": 0.742, "ωB97M-V": 0.742, "Hartree–Fock": 0.752, "MP2": 0.743, "CCSD(T)": 0.742, "ZBL": 0.791, "Kr–C": 0.79, "Molière": 0.858}, "formulas'_errors_in_%_of_r²SCAN's_distance": {"ZBL": 6.5, "Kr–C": 6.4, "Molière": 15.5}, "of_the_methods_but_Hartree–Fock": {"spread_in_%_of_r²SCAN's_distance": 0.4, "against_ZBL": "all stop the atoms closer together"}}, {"energy_eV": 100, "distance_Å": {"r²SCAN": 0.519, "LDA": 0.518, "PBE0": 0.519, "ωB97M-V": 0.519, "Hartree–Fock": 0.522, "MP2": 0.519, "CCSD(T)": 0.519, "ZBL": 0.527, "Kr–C": 0.527, "Molière": 0.553}, "formulas'_errors_in_%_of_r²SCAN's_distance": {"ZBL": 1.5, "Kr–C": 1.6, "Molière": 6.5}, "of_the_methods_but_Hartree–Fock": {"spread_in_%_of_r²SCAN's_distance": 0.2, "against_ZBL": "all stop the atoms closer together"}}, {"energy_eV": 300, "distance_Å": {"r²SCAN": 0.3342, "LDA": 0.3339, "PBE0": 0.3343, "ωB97M-V": 0.3344, "Hartree–Fock": 0.335, "MP2": 0.3342, "CCSD(T)": 0.3343, "ZBL": 0.3412, "Kr–C": 0.3396, "Molière": 0.3404}, "formulas'_errors_in_%_of_r²SCAN's_distance": {"ZBL": 2.1, "Kr–C": 1.6, "Molière": 1.8}, "of_the_methods_but_Hartree–Fock": {"spread_in_%_of_r²SCAN's_distance": 0.2, "against_ZBL": "all stop the atoms closer together"}}, {"energy_eV": 1000, "distance_Å": {"r²SCAN": 0.1829, "LDA": 0.1829, "PBE0": 0.1829, "ωB97M-V": 0.1829, "Hartree–Fock": 0.183, "MP2": 0.1829, "CCSD(T)": 0.1829, "ZBL": 0.1918, "Kr–C": 0.1893, "Molière": 0.1852}, "formulas'_errors_in_%_of_r²SCAN's_distance": {"ZBL": 4.9, "Kr–C": 3.5, "Molière": 1.3}, "of_the_methods_but_Hartree–Fock": {"spread_in_%_of_r²SCAN's_distance": 0.0, "against_ZBL": "all stop the atoms closer together"}}, {"energy_eV": 3000, "distance_Å": {"r²SCAN": 0.0973, "LDA": 0.0973, "PBE0": 0.0973, "ωB97M-V": 0.0973, "Hartree–Fock": 0.0973, "MP2": 0.0973, "CCSD(T)": 0.0973, "ZBL": 0.1006, "Kr–C": 0.0997, "Molière": 0.0968}, "formulas'_errors_in_%_of_r²SCAN's_distance": {"ZBL": 3.4, "Kr–C": 2.5, "Molière": -0.5}, "of_the_methods_but_Hartree–Fock": {"spread_in_%_of_r²SCAN's_distance": 0.0, "against_ZBL": "all stop the atoms closer together"}}]}, "momentum_transfer_cross_section": {"about": "The classical scattering integral of 1 − cos θ over the impact area, at that energy in the centre-of-mass frame, by our own quadrature. A calculated curve counts only where it's positive, so the pair's attraction is left out. The nuclear stopping is the energy that the moving atom loses to one at rest, integrated over the impact area, and so is that area times half its loss in a head-on collision. It's for the elements' mean masses, and leaves out electronic stopping.", "values": [{"energy_eV": 100, "area_Å²": {"r²SCAN": 1.1, "LDA": 1.09, "PBE0": 1.1, "ωB97M-V": 1.1, "Hartree–Fock": 1.11, "MP2": 1.1, "CCSD(T)": 1.1, "ZBL": 1.15, "Kr–C": 1.16, "Molière": 1.32}, "formulas'_errors_in_%_of_r²SCAN's_area": {"ZBL": 5.1, "Kr–C": 5.3, "Molière": 20.3}, "nuclear_stopping": {"H on Nb": {"energy_in_the_laboratory_eV": 101, "eV_Å²": {"r²SCAN": 2.36, "ZBL": 2.48}}, "Nb on H": {"energy_in_the_laboratory_eV": 9317, "eV_Å²": {"r²SCAN": 217.0, "ZBL": 228.0}}}}, {"energy_eV": 300, "area_Å²": {"r²SCAN": 0.507, "LDA": 0.505, "PBE0": 0.507, "ωB97M-V": 0.507, "Hartree–Fock": 0.51, "MP2": 0.507, "CCSD(T)": 0.507, "ZBL": 0.515, "Kr–C": 0.514, "Molière": 0.541}, "formulas'_errors_in_%_of_r²SCAN's_area": {"ZBL": 1.5, "Kr–C": 1.3, "Molière": 6.8}, "nuclear_stopping": {"H on Nb": {"energy_in_the_laboratory_eV": 303, "eV_Å²": {"r²SCAN": 3.27, "ZBL": 3.31}}, "Nb on H": {"energy_in_the_laboratory_eV": 27951, "eV_Å²": {"r²SCAN": 301.0, "ZBL": 306.0}}}}, {"energy_eV": 1000, "area_Å²": {"r²SCAN": 0.168, "LDA": 0.168, "PBE0": 0.168, "ωB97M-V": 0.168, "Hartree–Fock": 0.169, "MP2": 0.168, "CCSD(T)": 0.168, "ZBL": 0.181, "Kr–C": 0.178, "Molière": 0.174}, "formulas'_errors_in_%_of_r²SCAN's_area": {"ZBL": 7.4, "Kr–C": 5.4, "Molière": 3.4}, "nuclear_stopping": {"H on Nb": {"energy_in_the_laboratory_eV": 1011, "eV_Å²": {"r²SCAN": 3.61, "ZBL": 3.88}}, "Nb on H": {"energy_in_the_laboratory_eV": 93169, "eV_Å²": {"r²SCAN": 333.0, "ZBL": 358.0}}}}, {"energy_eV": 3000, "area_Å²": {"r²SCAN": 0.0531, "LDA": 0.0531, "PBE0": 0.0531, "ωB97M-V": 0.0531, "Hartree–Fock": 0.0531, "MP2": 0.0531, "CCSD(T)": 0.0531, "ZBL": 0.0572, "Kr–C": 0.0559, "Molière": 0.0534}, "formulas'_errors_in_%_of_r²SCAN's_area": {"ZBL": 7.8, "Kr–C": 5.4, "Molière": 0.6}, "nuclear_stopping": {"H on Nb": {"energy_in_the_laboratory_eV": 3033, "eV_Å²": {"r²SCAN": 3.42, "ZBL": 3.69}}, "Nb on H": {"energy_in_the_laboratory_eV": 279507, "eV_Å²": {"r²SCAN": 315.0, "ZBL": 340.0}}}}]}, "electronic_states": {"about": "In r²SCAN. The screening is the energy as a share of the bare nuclei's repulsion. The spin is the excess of electrons with one spin over those with the other, or 2S. Where S² is well over S(S + 1), the determinant mixes several spin states, and its spin needn't be the true ground state's. Other methods' spins are given where their lowest configuration's differs. A dipole is positive if the second atom's end is. The next configuration's energy is over the lowest's, and is given only where one that was run lies within 1 eV. It has to differ in its numbers of σ, π, δ or φ electrons, or of doubly filled orbitals.", "values": [{"distance_Å": 0.05, "screening": 0.663, "electrons": "18 σ, 18 π, 6 δ", "spin": 6, "S²": 12.0, "highest_filled_level_eV": -4.69, "dipole_D": 0.23, "starts_tried": 16}, {"distance_Å": 0.07, "screening": 0.582, "electrons": "18 σ, 18 π, 6 δ", "spin": 6, "S²": 12.0, "highest_filled_level_eV": -4.66, "dipole_D": 0.14, "starts_tried": 18}, {"distance_Å": 0.1, "screening": 0.487, "electrons": "18 σ, 18 π, 6 δ", "spin": 6, "S²": 12.0, "highest_filled_level_eV": -4.61, "dipole_D": 0.02, "starts_tried": 17}, {"distance_Å": 0.125, "screening": 0.423, "electrons": "18 σ, 18 π, 6 δ", "spin": 6, "S²": 12.0, "highest_filled_level_eV": -4.56, "dipole_D": -0.02, "starts_tried": 18}, {"distance_Å": 0.15, "screening": 0.368, "electrons": "18 σ, 18 π, 6 δ", "spin": 6, "S²": 12.0, "highest_filled_level_eV": -4.54, "dipole_D": -0.03, "starts_tried": 18}, {"distance_Å": 0.2, "screening": 0.285, "electrons": "18 σ, 18 π, 6 δ", "spin": 6, "S²": 12.0, "highest_filled_level_eV": -4.54, "dipole_D": 0.01, "starts_tried": 17}, {"distance_Å": 0.25, "screening": 0.23, "electrons": "18 σ, 18 π, 6 δ", "spin": 6, "S²": 12.0, "highest_filled_level_eV": -4.51, "dipole_D": 0.05, "starts_tried": 17}, {"distance_Å": 0.3, "screening": 0.191, "electrons": "18 σ, 18 π, 6 δ", "spin": 6, "S²": 12.0, "highest_filled_level_eV": -4.41, "dipole_D": 0.1, "starts_tried": 17}, {"distance_Å": 0.35, "screening": 0.161, "electrons": "18 σ, 18 π, 6 δ", "spin": 6, "S²": 12.0, "highest_filled_level_eV": -4.27, "dipole_D": 0.15, "next_configuration_eV": 0.61, "starts_tried": 18}, {"distance_Å": 0.4, "screening": 0.136, "electrons": "19 σ, 18 π, 5 δ", "spin": 4, "S²": 6.01, "highest_filled_level_eV": -4.54, "dipole_D": 0.26, "spin_in_other_methods": {"Hartree–Fock": 6}, "next_configuration_eV": 0.07, "starts_tried": 23}, {"distance_Å": 0.45, "screening": 0.114, "electrons": "19 σ, 18 π, 5 δ", "spin": 4, "S²": 6.01, "highest_filled_level_eV": -4.31, "dipole_D": 0.26, "next_configuration_eV": 0.68, "starts_tried": 22}, {"distance_Å": 0.5, "screening": 0.0946, "electrons": "19 σ, 18 π, 5 δ", "spin": 4, "S²": 6.0, "highest_filled_level_eV": -4.13, "dipole_D": 0.29, "starts_tried": 17}, {"distance_Å": 0.6, "screening": 0.0649, "electrons": "19 σ, 18 π, 5 δ", "spin": 4, "S²": 6.0, "highest_filled_level_eV": -3.92, "dipole_D": 0.42, "starts_tried": 17}, {"distance_Å": 0.7, "screening": 0.0444, "electrons": "19 σ, 18 π, 5 δ", "spin": 4, "S²": 6.0, "highest_filled_level_eV": -3.87, "dipole_D": 0.56, "starts_tried": 18}, {"distance_Å": 0.8, "screening": 0.0302, "electrons": "19 σ, 18 π, 5 δ", "spin": 4, "S²": 6.0, "highest_filled_level_eV": -3.9, "dipole_D": 0.7, "next_configuration_eV": 0.95, "starts_tried": 18}, {"distance_Å": 0.9, "screening": 0.02, "electrons": "19 σ, 18 π, 5 δ", "spin": 4, "S²": 6.0, "highest_filled_level_eV": -3.98, "dipole_D": 0.84, "next_configuration_eV": 0.83, "starts_tried": 16}, {"distance_Å": 1.0, "screening": 0.0125, "electrons": "19 σ, 18 π, 5 δ", "spin": 4, "S²": 6.0, "highest_filled_level_eV": -4.08, "dipole_D": 0.96, "next_configuration_eV": 0.69, "starts_tried": 16}, {"distance_Å": 1.1, "screening": 0.00675, "electrons": "19 σ, 18 π, 5 δ", "spin": 4, "S²": 6.0, "highest_filled_level_eV": -4.11, "dipole_D": 1.07, "next_configuration_eV": 0.56, "starts_tried": 19}, {"distance_Å": 1.2, "screening": 0.00233, "electrons": "19 σ, 18 π, 5 δ", "spin": 4, "S²": 6.0, "highest_filled_level_eV": -4.12, "dipole_D": 1.18, "next_configuration_eV": 0.44, "starts_tried": 16}, {"distance_Å": 1.3, "screening": -0.00105, "electrons": "19 σ, 18 π, 5 δ", "spin": 4, "S²": 6.01, "highest_filled_level_eV": -4.15, "dipole_D": 1.31, "next_configuration_eV": 0.35, "starts_tried": 20}, {"distance_Å": 1.4, "screening": -0.00361, "electrons": "19 σ, 18 π, 5 δ", "spin": 4, "S²": 6.01, "highest_filled_level_eV": -4.2, "dipole_D": 1.45, "next_configuration_eV": 0.27, "starts_tried": 21}]}, "convergence_with_the_basis": [{"distance_Å": 0.1, "r²SCAN_eV": {"double_zeta": 2875.8, "triple_zeta": 2874.4, "quadruple_zeta": 2874.2}, "triple_over_quadruple_in_%": 0.0}, {"distance_Å": 0.35, "r²SCAN_eV": {"double_zeta": 271.8, "triple_zeta": 271.6, "quadruple_zeta": 271.4}, "triple_over_quadruple_in_%": 0.1}, {"distance_Å": 0.7, "r²SCAN_eV": {"double_zeta": 37.56, "triple_zeta": 37.45, "quadruple_zeta": 37.35}, "triple_over_quadruple_in_%": 0.3}, {"distance_Å": 1.1, "r²SCAN_eV": {"double_zeta": 3.701, "triple_zeta": 3.622, "quadruple_zeta": 3.604}, "triple_over_quadruple_in_%": 0.5}], "against_VASP": {"about": "How close VASP's PAW files can come. These are other runs than those above: r²SCAN without spin and with Fermi smearing of 0.3 eV, for the pair and its atoms, so that both codes treat spin and occupations alike. The values are free energies. VASP had its PBE-made files, a cubic box of 11 Å and the stated cutoff. Its error is against PySCF with all electrons, and includes those of its frozen cores, its overlapping spheres, its cutoff and its box, and that of PySCF's basis. The box's reached 3.5% in tests with Cs, at 3 eV. VASP's error is given as a percentage only where the all-electron repulsion is over 3 eV. A null is a run that didn't converge or finish, as VASP's may not where its spheres overlap far.", "values": [{"distance_Å": 0.4, "all_electrons_eV": 199.3, "VASP_eV": {"H and Nb_pv at 400 eV": 183.1, "H and Nb_sv at 400 eV": 176.7, "H_h_GW and Nb_sv_GW at 900 eV": 188.8}, "error_in_%": {"H and Nb_pv at 400 eV": -8.1, "H and Nb_sv at 400 eV": -11.3, "H_h_GW and Nb_sv_GW at 900 eV": -5.3}}, {"distance_Å": 0.45, "all_electrons_eV": 147.9, "VASP_eV": {"H and Nb_pv at 400 eV": 143.3, "H and Nb_sv at 400 eV": 138.1, "H_h_GW and Nb_sv_GW at 900 eV": 143.4}, "error_in_%": {"H and Nb_pv at 400 eV": -3.1, "H and Nb_sv at 400 eV": -6.6, "H_h_GW and Nb_sv_GW at 900 eV": -3.0}}, {"distance_Å": 0.5, "all_electrons_eV": 110.3, "VASP_eV": {"H and Nb_pv at 400 eV": 112.6, "H and Nb_sv at 400 eV": 108.5, "H_h_GW and Nb_sv_GW at 900 eV": 109.0}, "error_in_%": {"H and Nb_pv at 400 eV": 2.0, "H and Nb_sv at 400 eV": -1.7, "H_h_GW and Nb_sv_GW at 900 eV": -1.2}}, {"distance_Å": 0.6, "all_electrons_eV": 62.46, "VASP_eV": {"H and Nb_pv at 400 eV": 69.74, "H and Nb_sv at 400 eV": 66.34, "H_h_GW and Nb_sv_GW at 900 eV": 62.96}, "error_in_%": {"H and Nb_pv at 400 eV": 11.6, "H and Nb_sv at 400 eV": 6.2, "H_h_GW and Nb_sv_GW at 900 eV": 0.8}}, {"distance_Å": 0.7, "all_electrons_eV": 36.0, "VASP_eV": {"H and Nb_pv at 400 eV": 42.74, "H and Nb_sv at 400 eV": 39.37, "H_h_GW and Nb_sv_GW at 900 eV": 36.4}, "error_in_%": {"H and Nb_pv at 400 eV": 18.7, "H and Nb_sv at 400 eV": 9.4, "H_h_GW and Nb_sv_GW at 900 eV": 1.1}}, {"distance_Å": 0.8, "all_electrons_eV": 20.81, "VASP_eV": {"H and Nb_pv at 400 eV": 25.52, "H and Nb_sv at 400 eV": 22.46, "H_h_GW and Nb_sv_GW at 900 eV": 20.97}, "error_in_%": {"H and Nb_pv at 400 eV": 22.6, "H and Nb_sv at 400 eV": 7.9, "H_h_GW and Nb_sv_GW at 900 eV": 0.8}}, {"distance_Å": 0.9, "all_electrons_eV": 11.66, "VASP_eV": {"H and Nb_pv at 400 eV": 14.52, "H and Nb_sv at 400 eV": 12.18, "H_h_GW and Nb_sv_GW at 900 eV": 11.7}, "error_in_%": {"H and Nb_pv at 400 eV": 24.6, "H and Nb_sv at 400 eV": 4.4, "H_h_GW and Nb_sv_GW at 900 eV": 0.4}}, {"distance_Å": 1.0, "all_electrons_eV": 5.911, "VASP_eV": {"H and Nb_pv at 400 eV": 7.493, "H and Nb_sv at 400 eV": 6.003, "H_h_GW and Nb_sv_GW at 900 eV": 5.913}, "error_in_%": {"H and Nb_pv at 400 eV": 26.8, "H and Nb_sv at 400 eV": 1.6, "H_h_GW and Nb_sv_GW at 900 eV": 0.0}}, {"distance_Å": 1.1, "all_electrons_eV": 2.177, "VASP_eV": {"H and Nb_pv at 400 eV": 2.98, "H and Nb_sv at 400 eV": 2.192, "H_h_GW and Nb_sv_GW at 900 eV": 2.172}}, {"distance_Å": 1.2, "all_electrons_eV": -0.287, "VASP_eV": {"H and Nb_pv at 400 eV": 0.094, "H and Nb_sv at 400 eV": -0.268, "H_h_GW and Nb_sv_GW at 900 eV": -0.29}}, {"distance_Å": 1.3, "all_electrons_eV": -1.903, "VASP_eV": {"H and Nb_pv at 400 eV": -1.722, "H and Nb_sv at 400 eV": -1.886, "H_h_GW and Nb_sv_GW at 900 eV": -1.905}}, {"distance_Å": 1.4, "all_electrons_eV": -2.937, "VASP_eV": {"H and Nb_pv at 400 eV": -2.838, "H and Nb_sv at 400 eV": -2.928, "H_h_GW and Nb_sv_GW at 900 eV": -2.936}}, {"distance_Å": 1.5, "all_electrons_eV": -3.562, "VASP_eV": {"H and Nb_pv at 400 eV": -3.499, "H and Nb_sv at 400 eV": -3.561, "H_h_GW and Nb_sv_GW at 900 eV": -3.561}}]}, "run_times": ["a free atom's levels in PySCF, in r²SCAN and then Hartree–Fock, to choose its frozen core, 2 runs (1 atoms): 2 to 13 s each on 16 vCPUs (AMD EPYC).", "all-electron runs of a free atom in PySCF: a search of its configurations in r²SCAN, and then LDA, PBE0, ωB97M-V, Hartree–Fock, MP2 and CCSD(T), 2 runs (1 atoms): 9 to 659 s each on 16 vCPUs (AMD EPYC).", "all-electron runs of the pair at each distance in PySCF: a search of its configurations in r²SCAN, and then LDA, PBE0, ωB97M-V, Hartree–Fock, MP2 and CCSD(T) (2 atoms): 1,901 s on 16 vCPUs (AMD EPYC).", "a search of the pair's configurations, in all-electron Hartree–Fock in PySCF (2 atoms): 370 s on 16 vCPUs (Intel Xeon).", "all-electron runs of a free atom in PySCF, from each high-spin filling of its s and d orbitals: r²SCAN, LDA, PBE0, ωB97M-V, Hartree–Fock, MP2 and CCSD(T) (1 atoms): 623 s on 16 vCPUs (AMD EPYC).", "all-electron r²SCAN single points without spin in PySCF, of the pair and its atoms (2 atoms): 40 s on 16 vCPUs (AMD EPYC)."]}